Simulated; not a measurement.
{"formula": "Sc2RuAl3", "space_group": "P6_3/mmc", "property": "electric field gradients and quadrupole couplings", "method": {"name": "r²SCAN", "program": "dft", "known_error": "In our tests on 74 crystals, none a known magnet or with a U, 83 quadrupole couplings lay typically 10% from the measured ones, but small ones can be far off, and in four salts with nearly degenerate d orbitals Fe's Mössbauer splittings were mostly 1.6 to 3 times too large."}, "notes": ["The gradients are for atoms at rest. Vzz is the tensor's principal value of largest size. A coupling is the size of eQVzz/h, for the isotope's tabulated quadrupole moment Q (Stone, IAEA, INDC(NDS)-0833, 2021).", "The gradients are those of the magnetic state, whose order, uneven filling of the orbitals or slight distortion can give a site a gradient or an asymmetry that the structure's symmetry forbids. Where it makes a site's atoms differ, the largest is given. An NQR line leaves out the hyperfine field of that order, which would split it."], "caution": "Some of these results are doubtful; see the notes after them.", "structure": {"cell": {"a": 5.276, "c": 8.539}, "sites": [["Sc", "4f", "1/3", "2/3", 0.0549], ["Ru", "2a", 0, 0, 0], ["Al", "6h", 0.8353, 0.6706, 0.25]], "relaxed_in": "r²SCAN", "starting_structure": "a calculated one from the Materials Project"}, "values": {"sites": {"Sc": {"Vzz_1e21_V_per_m2": 2.14, "asymmetry": 0.0, "isotope": "45Sc", "quadrupole_coupling_size_MHz": 11.4, "highest_NQR_line_MHz": 2.44}, "Ru": {"Vzz_1e21_V_per_m2": -1.4, "asymmetry": 0.0, "isotope": "101Ru", "quadrupole_coupling_size_MHz": 15.6, "highest_NQR_line_MHz": 4.69}, "Al": {"Vzz_1e21_V_per_m2": -2.09, "asymmetry": 0.57, "Vzz_axis": "along c", "isotope": "27Al", "quadrupole_coupling_size_MHz": 7.39, "highest_NQR_line_MHz": 2.1}}}, "ground_state": {"method": "r²SCAN", "program": "dft", "energy_above_hull_meV_per_atom": 0, "magnetic_order": "ferromagnetic", "kind_of_order_is_decided_in_this_method": false}, "notes_on_the_results": {"notes": ["By Löwdin's projections, Al's p orbital along the axis of Vzz holds 0.98 electrons, and the two across it 0.78 each on average. These counts move charge from anions to cations, so they compare only between sites with like neighbours, and to about 0.03 electron. So small an imbalance says little about the gradient.", "At Sc and Ru, a coarser mesh of k-points may change the gradient by up to a quarter, or by 0.04 × 10²¹ V/m² where it is small.", "The remaining notes are on the crystal's structure and ground state.", "The magnetic order is undecided, since the lowest states are too close to rank with confidence. DFT often gives a metal weak moments that the real one lacks, so this one's may not be real."]}, "run_times": {"this_property": ["r²SCAN single point with electric field gradients, 2 runs (12 atoms, spin-polarised): 13 s (600 k-points) and 44 s (1,152 k-points) on 16 vCPUs (AMD EPYC).", "r²SCAN single point (12 atoms, 600 k-points, spin-polarised): 20 s on 16 vCPUs (AMD EPYC).", "Together these used 21 vCPU-minutes."]}}